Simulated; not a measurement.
{"formula": "RhVO4", "space_group": "Cmcm", "property": "phonon spectrum", "method": {"name": "harmonic phonons by finite displacements in r²SCAN", "program": "The DFT code for the forces and phonopy 4.13 for the interpolation, with our own scripts for the force constants and sums", "known_error": "In our tests of r²SCAN on insulators without moments, the highest optical frequency at Γ, without any longitudinal shift, was typically 1.3% from the measured one (91 crystals) and the entropy at 298 K 1.2% (62), with nine in ten within about 6 and 4%, but one soft polar mode was 30% too low."}, "notes": ["The force constants are from frozen waves at 6 distinct wavevectors, on a superlattice that is at least 10 Å across.", "The LO–TO splitting is from Born charges and ε∞ found by perturbation theory with r²SCAN.", "The optical frequencies at Γ are without the shift of the longitudinal modes.", "The sums over the modes are given whether or not the crystal survives to each temperature, and leave out anharmonicity and thermal expansion.", "An instability between the calculated wavevectors could be missed, as could a weak one to a uniform strain.", "The Debye temperature is that of a Debye spectrum with the same mean frequency, and can lie far from the usual one, which rests on the sound waves.", "The dispersion's lines are in the reciprocal axes of the conventional cell, and run from Γ up to the wave that doubles the primitive cell. A point with * is interpolated, which is least sure for the lowest branches, and can make a real mode imaginary. At ζ = 0 the longitudinal modes have their shift for that direction.", "Wavevectors q are in the reciprocal axes of the conventional cell. After ≡ comes the shortest equivalent one."], "caution": "The crystal's structure or ground state is in some doubt; see the notes after the results.", "values": {"has_imaginary_modes": false, "highest_frequency_cm-1": 967, "optical_frequencies_at_gamma_cm-1": [153, 175, 177, 203, 224, 249, 255, 272, 276, 301, 302, 330, 356, 359, 384, 386, 400, 409, 411, 420, 425, 472, 508, 517, 541, 657, 701, 730, 758, 835, 906, 942, 943], "highest_longitudinal_frequency_at_gamma_cm-1": 951, "frequencies_at_zone_boundary_cm-1": {"q = (1/2, 1/2, 0)": [82, 90, 141, 156, 186, 188, 192, 221, 225, 228, 264, 287, 303, 305, 317, 340, 362, 365, 378, 409, 410, 418, 424, 434, 493, 511, 518, 530, 676, 701, 733, 806, 847, 908, 930, 950], "q = (0, 0, 1/2)": [104, 104, 104, 104, 136, 136, 227, 227, 253, 253, 276, 276, 294, 294, 344, 344, 374, 374, 376, 376, 409, 409, 426, 426, 485, 485, 539, 539, 696, 696, 731, 731, 904, 904, 943, 943], "q = (1, 0, 0) ≡ (0, 1, 0)": [104, 107, 156, 161, 190, 190, 191, 202, 205, 220, 237, 255, 266, 315, 322, 349, 355, 386, 393, 408, 409, 425, 430, 446, 474, 507, 516, 546, 656, 724, 739, 777, 855, 908, 923, 960], "q = (1, 0, 1/2) ≡ (0, 1, 1/2)": [113, 113, 152, 152, 182, 182, 204, 204, 224, 224, 256, 256, 272, 272, 321, 321, 393, 393, 396, 396, 402, 402, 439, 439, 485, 485, 536, 536, 701, 701, 746, 746, 884, 884, 941, 941], "q = (1/2, 1/2, 1/2)": [121, 121, 137, 137, 175, 175, 211, 211, 240, 240, 258, 258, 301, 301, 341, 341, 357, 357, 388, 388, 410, 410, 431, 431, 501, 501, 516, 516, 714, 714, 737, 737, 879, 879, 944, 944]}, "dispersion_cm-1": {"(ζ, 0, 0)": {"ζ = 0": [0, 0, 0, 153, 175, 177, 203, 224, 249, 255, 272, 276, 301, 302, 330, 356, 359, 384, 386, 400, 409, 411, 420, 425, 472, 508, 517, 541, 701, 730, 758, 813, 835, 906, 942, 943], "ζ = 1/2*": [88, 105, 139, 159, 173, 181, 198, 206, 223, 261, 269, 278, 292, 303, 315, 339, 362, 363, 383, 391, 407, 424, 429, 437, 502, 510, 514, 530, 679, 699, 737, 819, 843, 901, 933, 948], "ζ = 1": [104, 107, 156, 161, 190, 190, 191, 202, 205, 220, 237, 255, 266, 315, 322, 349, 355, 386, 393, 408, 409, 425, 430, 446, 474, 507, 516, 546, 656, 724, 739, 777, 855, 908, 923, 960]}, "(0, ζ, 0)": {"ζ = 0": [0, 0, 0, 153, 175, 177, 203, 224, 249, 255, 272, 276, 301, 304, 331, 356, 359, 384, 386, 401, 409, 411, 420, 428, 472, 508, 517, 541, 657, 730, 750, 758, 835, 942, 943, 951], "ζ = 1/2*": [73, 81, 101, 148, 177, 198, 200, 214, 218, 234, 242, 274, 277, 314, 336, 346, 363, 379, 394, 406, 417, 418, 424, 434, 471, 509, 522, 539, 658, 732, 734, 771, 845, 912, 933, 967], "ζ = 1": [104, 107, 156, 161, 190, 190, 191, 202, 205, 220, 237, 255, 266, 315, 322, 349, 355, 386, 393, 408, 409, 425, 430, 446, 474, 507, 516, 546, 656, 724, 739, 777, 855, 908, 923, 960]}, "(0, 0, ζ)": {"ζ = 0": [0, 0, 0, 153, 175, 177, 203, 227, 249, 255, 272, 276, 301, 302, 330, 356, 359, 384, 386, 400, 409, 411, 423, 425, 472, 508, 535, 541, 657, 701, 730, 758, 900, 906, 942, 943], "ζ = 1/4*": [45, 52, 79, 152, 152, 161, 199, 231, 248, 269, 269, 290, 291, 305, 315, 362, 364, 374, 383, 392, 408, 412, 425, 425, 476, 499, 536, 540, 670, 710, 719, 750, 901, 906, 943, 943], "ζ = 1/2": [104, 104, 104, 104, 136, 136, 227, 227, 253, 253, 276, 276, 294, 294, 344, 344, 374, 374, 376, 376, 409, 409, 426, 426, 485, 485, 539, 539, 696, 696, 731, 731, 904, 904, 943, 943]}}, "density_of_states": {"bin_width_cm-1": 50, "percent_of_modes": [0, 3, 7, 8, 10, 9, 7, 10, 12, 3, 8, 0, 0, 3, 6, 2, 1, 4, 6, 1]}, "mean_frequency_cm-1": 425, "mean_frequency_by_element_cm-1": {"Rh": 249, "V": 407, "O": 473}, "debye_temperature_of_the_mean_frequency_K": 815, "widest_gap_cm-1": 110, "branch_groups": [{"branches": 24, "range_cm-1": [0, 446], "kinetic_energy_percent": {"O": 58, "Rh": 24, "V": 18}}, {"branches": 4, "range_cm-1": [471, 546], "kinetic_energy_percent": {"O": 90}}, {"branches": 4, "range_cm-1": [656, 825], "kinetic_energy_percent": {"O": 83, "V": 16}}, {"branches": 4, "range_cm-1": [835, 967], "kinetic_energy_percent": {"O": 77, "V": 22}}], "zero_point_energy_meV_per_atom": 79.0, "vibrational_free_energy_meV_per_atom": {"50 K": 79, "100 K": 78, "200 K": 71, "298 K": 58, "600 K": -16, "1000 K": -168}, "vibrational_entropy_J_per_K_mol_atoms": {"50 K": 0.7, "100 K": 3.2, "200 K": 9.8, "298 K": 16.1, "600 K": 30.3, "1000 K": 42.2}, "isochoric_heat_capacity_J_per_K_mol_atoms": {"50 K": 1.7, "100 K": 6.1, "200 K": 13.4, "298 K": 17.6, "600 K": 22.4, "1000 K": 24.0}, "isochoric_specific_heat_at_298_K_J_per_g_K": 0.485, "mean_on_site_force_constant_N_per_m": {"Rh": 475, "V": 717, "O": 265}, "rms_displacement_along_one_axis_at_298_K_Å": {"Rh": 0.056, "V": 0.062, "O": 0.081}, "rms_displacement_along_one_axis_at_0_K_Å": {"Rh": 0.03, "V": 0.036, "O": 0.055}, "rms_displacement_by_axis_at_298_K_Å": {"Rh": {"a": 0.056, "b": 0.06, "c": 0.053}, "V": {"a": 0.057, "b": 0.06, "c": 0.068}, "O": {"a": 0.081, "b": 0.082, "c": 0.08}}}, "structure": {"cell": {"a": 5.555, "b": 8.363, "c": 6.203}, "sites": [["Rh", "4a", 0, 0, 0], ["V", "4c", 0, 0.3536, 0.25], ["O", "8f", 0, 0.2356, 0.0357], ["O", "8g", 0.2344, 0.9778, 0.25]], "relaxed_in": "r²SCAN", "starting_structure": "a calculated one from the Open Quantum Materials Database"}, "ground_state": {"method": "r²SCAN", "program": "dft", "energy_above_hull_meV_per_atom": 0, "magnetic_order": "none"}, "notes_on_the_results": {"notes": ["The zone's boundary is listed only where a wave doubles the cell. The softest mode there has 50% of its kinetic energy on Rh, 29% on O and 21% on V.", "The remaining notes are on the crystal's structure and ground state.", "In our tests on compounds of Rh, Ir, Pd, Pt or Au with oxygen or a halogen, so narrow a gap in r²SCAN was typically 45 to 65% narrower than HSE06's, which may itself be too wide."]}, "run_times": {"this_property": ["r²SCAN single point (12 atoms, 384 k-points): 25 s on 4 vCPUs (Intel Xeon).", "r²SCAN single point, 54 runs: from 10 s (12 atoms, 384 k-points) to 2.6 min (24 atoms, 192 k-points) on 16 vCPUs, summing to 41 min.", "r²SCAN DFPT permittivity and Born charges with their ground state (12 atoms, 144 k-points, further k-points of its own for the field's response): 32 s on 16 vCPUs (Intel Xeon).", "phonopy, phonon spectrum and thermal properties from given force constants (12 atoms): 3 s on 4 vCPUs (AMD EPYC).", "phonopy, phonon density of states from given force constants (12 atoms): 3 s on 4 vCPUs (AMD EPYC).", "phonopy, phonon dispersion from given force constants (12 atoms): 2 s on 4 vCPUs (AMD EPYC).", "Together these used 11 vCPU-hours."]}}